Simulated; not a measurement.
{"formula": "LiYSe2", "space_group": "R-3m", "property": "dielectric response", "method": {"name": "r²SCAN perturbation theory, at 0 K", "program": "dft", "known_error": "In our tests against measurements, in r²SCAN, electronic permittivities of main-group and closed-shell compounds were typically 4% too high (65 crystals), and static ones under 20 were 4% off (85, mostly measured at room temperature)."}, "notes": ["The indices and the reflectance, at normal incidence, hold well below the gap and above the vibrations, and the polarisability is by Clausius and Mossotti's relation. A single permittivity is a mean over directions, and the single index and the reflectance follow from the mean electronic permittivity. The principal indices are listed lowest first, and the birefringence is their spread.", "Tensors have x along a and y in the plane of a and b, and a Born tensor is that of the atom at its site's listed position, with a row for each direction of the field.", "The listed frequencies are harmonic, at Γ and transverse, with each degenerate set given once. Stability away from Γ wasn't calculated.", "The remaining notes are on the crystal's structure and ground state.", "The gap in r²SCAN is typically 20 to 30% too narrow, by our tests."], "caution": "Some of these results are doubtful; see the notes after them.", "values": {"static_permittivity": 18.8, "electronic_permittivity": 6.01, "ionic_permittivity": 12.7, "refractive_index": 2.45, "principal_refractive_indices": [2.306, 2.521, 2.521], "birefringence": 0.214, "reflectance_below_the_gap": 0.177, "electronic_polarisability_Å3_per_formula_unit": 13.9, "static_permittivity_tensor": [[19.8, 0, 0], [0, 19.8, 0], [0, 0, 16.6]], "electronic_permittivity_tensor": [[6.35, 0, 0], [0, 6.35, 0], [0, 0, 5.32]], "born_charges_e": [{"site": "Li", "mean": 1.42, "tensor": [[1.26, 0, 0], [0, 1.26, 0], [0, 0, 1.74]]}, {"site": "Y", "mean": 3.5, "tensor": [[4.12, 0, 0], [0, 4.12, 0], [0, 0, 2.26]]}, {"site": "Se", "mean": -2.46, "tensor": [[-2.69, 0, 0], [0, -2.69, 0], [0, 0, -2.0]]}], "infrared_active_frequencies_cm-1": [136, 154, 160, 268], "permittivity_that_each_adds": [0.0, 8.97, 3.58, 0.19], "other_optical_frequencies_cm-1": [128, 170], "highest_polar_longitudinal_frequency_cm-1": 313}, "structure": {"cell": {"a": 4.063, "c": 19.479}, "sites": [["Li", "3a", 0, 0, 0], ["Y", "3b", 0, 0, 0.5], ["Se", "6c", 0, 0, 0.2506]], "relaxed_in": "r²SCAN", "starting_structure": "a calculated one from the Materials Project"}, "ground_state": {"method": "r²SCAN", "program": "dft", "energy_above_hull_meV_per_atom": 0, "magnetic_order": "none"}, "notes_on_the_results": {"notes": ["The k-mesh may be coarse for the vibrations. It wasn't refined further, since a small error in their forces would change the static permittivity by under 4%.", "Of the 12.7 that the ions add to the mean permittivity, 8.97 comes from the vibration at 154 cm⁻¹ (kinetic energy 39% Li, 31% Y and 30% Se) and 3.58 from that at 160 cm⁻¹ (39% Li, 31% Y and 30% Se). The polar vibrations' mean frequency, weighted by what each adds and taken over inverse squares, is 157 cm⁻¹.", "The lowest optical vibration's kinetic energy is 100% Se, and the highest one's 58% Li and 34% Y.", "The structure's symmetry forbids piezoelectricity.", "The remaining notes are on the crystal's structure and ground state.", "Learned potentials relaxed some other structures of this formula and put them higher, and DFT didn't calculate them, so one may still be lower."]}, "run_times": {"this_property": ["r²SCAN DFPT Γ-point phonons, permittivity and Born charges with their ground state (4 atoms, 108 k-points, further k-points of its own for the field's response): 19 s on 4 vCPUs (AMD EPYC)."]}}